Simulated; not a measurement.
{"formula": "Pb3(AsO4)2", "space_group": "P2_1/c", "property": "Bader charges", "method": {"name": "r²SCAN, with Bader's analysis of the density", "program": "our DFT code", "known_error": "In our tests on over 100 crystals, our DFT code's and VASP's mean charges of an element differed by 0.01 e in the median, and by about 0.3 e at most, in perchlorates, where our DFT code's match a calculation with all the electrons."}, "notes": ["A Bader charge is not an oxidation state: in a salt it's usually smaller, and in an alloy it also counts how the atoms share the space.", "Our own script averages the atoms' charges, and gives any maximum of the density on a bond between two like atoms of a non-metal or metalloid to those atoms.", "The values leave out spin–orbit coupling.", "The remaining notes are on the crystal's structure and ground state.", "The gap in r²SCAN is typically 20 to 30% too narrow, by our tests.", "With spin–orbit coupling a gap in r²SCAN is usually too narrow, so it needn't be nearer the real one than the gap without."], "values": {"mean_charges_e": {"Pb": 1.49, "As": 2.78, "O": -1.25}, "mean_basin_volumes_Å3": {"Pb": 21.7, "As": 7.8, "O": 14.9}}, "structure": {"cell": {"a": 7.511, "b": 6.221, "c": 9.434, "beta": 114.78}, "sites": [["Pb", "2a", 0, 0, 0], ["Pb", "4e", 0.3776, 0.0882, 0.7873], ["As", "4e", 0.2028, 0.5181, 0.9026], ["O", "4e", 0.0359, 0.0354, 0.7203], ["O", "4e", 0.255, 0.201, 0.5233], ["O", "4e", 0.2799, 0.7378, 0.0162], ["O", "4e", 0.3195, 0.0306, 0.2844]], "relaxed_in": "r²SCAN", "starting_structure": "a measured one from the Crystallography Open Database"}, "ground_state": {"method": "r²SCAN", "program": "our DFT code", "energy_above_hull_meV_per_atom": 0, "magnetic_order": "none"}, "run_times": {"this_property": ["Our DFT code, r²SCAN single point with Bader charges (26 atoms, 100 k-points): 20 s on 16 vCPUs (AMD EPYC)."]}}